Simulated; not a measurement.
{"formula": "Bi5Ir2O12", "space_group": "C2/m", "property": "surface energy and work function", "of": {"face": "(1 0 -1)", "termination": "2 O, with Bi at 0.13 Å beneath it as cut"}, "method": {"name": "r²SCAN on a slab", "program": "dft", "known_error": "In our r²SCAN tests on four faces of Fe and Ni, work functions were 0.25 to 1.0 eV too low, and Fe's mean surface energy matched measurement; other magnets' are untested."}, "notes": ["The slab was started in the crystal's magnetic order, and no other was tried at the face.", "The surface stress is rough: in our test on one face of a metal, it went from 0.8 to 1.9 N/m with the mesh and the thickness.", "The cut breaks 15.4 Bi–O (2.42 to 2.48 Å) bonds per nm², for the two new faces together.", "The slab is bare and stoichiometric. A learned potential (PET-OMat) chose its cut and starting positions, from which r²SCAN relaxed it. A reconstruction may have been missed, and no other thickness was tried.", "The values leave out spin–orbit coupling.", "The remaining notes are on the crystal's structure and ground state.", "Without a U, r²SCAN can turn an insulating oxide or halide with moments into a metal.", "r²SCAN can give a metal moments that are too large, or that the real one lacks, and can choose the wrong order."], "caution": "Some of these results are doubtful; see the notes after them.", "structure": {"cell": {"a": 12.684, "b": 6.152, "c": 7.361, "beta": 106.81}, "sites": [["Bi", "2a", 0, 0, 0], ["Bi", "4i", 0.3014, 0, 0.1448], ["Bi", "4i", 0.3042, 0, 0.6654], ["Ir", "4h", 0, 0.2477, 0.5], ["O", "4i", 0.0021, 0, 0.3296], ["O", "4i", 0.4967, 0, 0.675], ["O", "8j", 0.1533, 0.2459, 0.0842], ["O", "8j", 0.1617, 0.2646, 0.5853]], "relaxed_in": "r²SCAN", "starting_structure": "a calculated one from the Alexandria database", "slab": {"atoms": 114, "thickness_A": 10.6, "surface_cell": {"a": 12.3, "b": 14.1, "gamma": 115.9}}}, "values": {"surface_energy_J_per_m2": 0.36, "work_function_eV": 4.23, "tensile_surface_stress_averaged_over_directions_N_per_m": 0.4, "outer_atoms_move_out_from_slab_middle_A": {"O": {"least": -0.06, "greatest": 0.06}}}, "ground_state": {"method": "r²SCAN", "program": "dft", "energy_above_hull_meV_per_atom": 47, "magnetic_order": "antiferromagnetic"}, "notes_on_the_results": {"notes": ["The atoms of so soft a crystal can stay where the learned potential left them, with forces under the limit, so the outer atoms' moves are unsure.", "The remaining notes are on the crystal's structure and ground state.", "Spin–orbit coupling takes the ground state's density of states at the Fermi level from 0.24 to 0.31 per eV per atom.", "The moments vanish in a run with spin–orbit coupling, so the magnetic order that is given may exist only without it."]}, "run_times": {"this_property": ["The learned potential PET-OMat, first guess at the structure, which DFT may not use (38 atoms): 15 s on 4 vCPUs (AMD EPYC).", "The learned potential PET-OMat, screening and relaxations of candidate slabs, 4 runs: from 1.9 min (at most 96 atoms, 1 face) to 5.5 min (at most 96 atoms, 6 faces) on 16 vCPUs, summing to 15 min.", "r²SCAN relaxation in a fixed cell, 3 runs (spin-polarised, cell with vacuum): from 4.0 min (76 atoms, 15 k-points, 8 steps) to 11 min (76 atoms, 24 k-points, 6 steps) on 16 vCPUs (AMD EPYC), summing to 19 min.", "r²SCAN single point, 6 runs (spin-polarised): from 3.0 min (38 atoms, 380 k-points) to 9.8 min (76 atoms, 40 k-points, cell with vacuum) on 16 vCPUs (AMD EPYC), summing to 31 min.", "r²SCAN single point with band energies (76 atoms, 40 k-points, bands at 17 k-points, spin-polarised, cell with vacuum): 5.3 min on 16 vCPUs (AMD EPYC).", "Together these used 19 vCPU-hours.", "These runs were for 3 cuts of its faces together."]}}